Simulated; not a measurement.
{"material": "TiN(001) on Y₂SiO₅(001) (X2 oxyorthosilicate structure)", "family": "metal films on oxides and halides", "design": {"metal": "TiN(001)", "substrate": "Y2SiO5(001)"}, "interface": "TiN(001) on Y₂SiO₅(001) (X2 oxyorthosilicate structure)", "metal_structure": "rock salt", "model": "A clean film on a clean face, at 0 K. It is strained to a common cell with at least six of its atoms to a layer, and never to a smaller one or a multiple of that, even where the two lattices match, so it usually meets the face at many different sites. The work of adhesion is the work to part them, or twice the metal's surface energy if that is less. The contact angle follows from it by the Young–Dupré equation.", "method": "r²SCAN+rVV10 with PAW at 450 eV, in the DFT code. The learned potential PET-MAD searched for the face's reconstruction and the film's placing, and DFT relaxed the lowest that it found, with the ceramic's lower half held and the film's outer layers rigid. There is no dipole correction. Each material's crystal and surface energy, and an insulator's band edges, were calculated once beforehand, and aren't among this design's timed runs.", "check_against_measurements": {"summary": "The work of adhesion was compared with published wetting, mostly read at second hand (Harding 1970, Ogino 1973, Li 1992, Gladkikh 2015, and others). Nearly all is of liquid drops, whose works were divided by 0.78, the median ratio of the liquids' measured tensions to the calculated surface energies. On 46 pairs, changes were 0.73 J/m² off, against 0.84 for predicting none, but changes of substrate alone were no better than predicting none, and Fe, Co and Ni on silica came out about 1 J/m² too low. So the least change is supported only for a change of metal. A single contact angle, fitted to all pairs, does better, at 0.60. Pairs that reacted in the laboratory were left out, though some are allowed here, such as Ti on MgO. The angle was not scored, and the height and the barrier are unchecked. Three pairs that were found later, on Y₂O₃ and BaTiO₃, were missed by 0.4 to 0.6 J/m², and leave those figures nearly as they are. Only 16 of the listed crystals were compared, so the rest are unchecked, as are films of Sb, Bi and compounds.", "properties": {"work of adhesion": {"bar": "missed, with an error in a change of 0.73 J/m² where at most 0.45 was allowed, and 73% of signs right where 80% were needed", "least_change_taken_as_resolved": "0.8 J/m²"}}, "failed": {"a work of adhesion's change between two substrates": "an error in a change of 0.68 J/m², against a bar of 0.45 and 0.60 for predicting no change"}}, "warnings": ["The film is perfectly ordered, and none of its elements is let gather at a face. Its contact angle is only formal."], "work_of_adhesion_J_per_m2": 1.03, "work_to_part_J_per_m2": 1.03, "work_to_part_before_sides_relax_J_per_m2": 1.81, "work_to_part_by_PET_MAD_J_per_m2": 0.74, "given_back_as_sides_relax_J_per_m2": {"film": 0.36, "ceramic": 0.42}, "contact_angle_degrees": 115, "metal_surface_energy_J_per_m2": 1.78, "ceramic_surface_energy_mean_of_both_faces_J_per_m2": 1.57, "first_layer_above_highest_ceramic_atom_angstrom": 2.09, "first_layer_to_nearest_ceramic_atom": {"N–Y": {"least_angstrom": 2.25, "mean_angstrom": 3.31, "film_atoms": 16, "film_atoms_near_the_least": 3, "near_means_within_angstrom": 0.35}, "N–O": {"least_angstrom": 2.62, "mean_angstrom": 2.95, "film_atoms": 16, "film_atoms_near_the_least": 8, "near_means_within_angstrom": 0.35}, "N–Si": {"least_angstrom": 3.2, "mean_angstrom": 4.11, "film_atoms": 16, "film_atoms_near_the_least": 4, "near_means_within_angstrom": 0.35}, "Ti–Y": {"least_angstrom": 2.78, "mean_angstrom": 3.28, "film_atoms": 16, "film_atoms_near_the_least": 6, "near_means_within_angstrom": 0.35}, "Ti–O": {"least_angstrom": 2.08, "mean_angstrom": 2.77, "film_atoms": 16, "film_atoms_near_the_least": 7, "near_means_within_angstrom": 0.35}, "Ti–Si": {"least_angstrom": 3.4, "mean_angstrom": 4.09, "film_atoms": 16, "film_atoms_near_the_least": 5, "near_means_within_angstrom": 0.35}}, "in_the_top_angstrom_of_a_cell_of_the_bare_face": "4 O and 1 Y", "area_angstrom2": 144.6, "film_principal_strains": [0.0226, -0.0099], "angle_as_laid_between_film_shortest_in_plane_bond_and_face_shortest_repeat_degrees": 18.8, "k_mesh": [4, 1, 1], "electron_barrier_with_HSE06_edges_eV": 2.25, "ceramic_HSE06_gap_on_its_mesh_eV": 6.59, "barrier_range_over_the_middle_atoms_eV": 1.25, "barrier_definition": "The bulk's HSE06 conduction edge, lined up on the electrostatic potential at the slab's middle atoms, less the slab's r²SCAN+rVV10 Fermi level. The range is the span of those atoms' line-ups. That span is between single sites of a thin, relaxed slab, and isn't the mean's error. In 173 test designs the innermost atoms alone moved the mean by at most about 0.25 eV.", "bulk_HSE06_and_r2SCAN_edges_seconds_on_16_CPUs": 223, "crystals": ["Y₂SiO₅ is indexed in C2/c, with a = 14.403 Å, b = 6.693 Å, c = 10.373 Å, β = 122.2°, as DFT relaxed it. It started from the Crystallography Open Database's entry 1542007, which PET-MAD relaxed first."], "structure_relaxed_by_PET_MAD": {"cell_angstrom": [[-2.82, 6.069, 0.0], [-21.002, -6.069, 0.0], [0.0, 0.0, 27.101]], "elements": ["Y", "Y", "Y", "O", "O", "O", "O", "O", "O", "O", "O", "O", "Y", "Y", "Y", "O", "O", "O", "O", "O", "O", "Si", "Si", "Si", "Si", "Si", "Si", "O", "O", "O", "O", "O", "O", "Y", "Y", "Y", "O", "O", "O", "O", "O", "O", "O", "O", "O", "Y", "Y", "Y", "Y", "Y", "Y", "O", "O", "O", "O", "O", "O", "O", "O", "O", "Y", "Y", "Y", "O", "O", "O", "O", "O", "O", "Si", "Si", "Si", "Si", "Si", "Si", "O", "O", "O", "O", "O", "O", "Y", "Y", "Y", "O", "O", "O", "O", "O", "O", "O", "O", "O", "Y", "Y", "Y", "Ti", "Ti", "Ti", "Ti", "Ti", "Ti", "Ti", "Ti", "Ti", "Ti", "Ti", "Ti", "Ti", "Ti", "Ti", "Ti", "N", "N", "N", "N", "N", "N", "N", "N", "N", "N", "N", "N", "N", "N", "N", "N", "Ti", "Ti", "Ti", "Ti", "Ti", "Ti", "Ti", "Ti", "Ti", "Ti", "Ti", "Ti", "Ti", "Ti", "Ti", "Ti", "N", "N", "N", "N", "N", "N", "N", "N", "N", "N", "N", "N", "N", "N", "N", "N", "Ti", "Ti", "Ti", "Ti", "Ti", "Ti", "Ti", "Ti", "Ti", "Ti", "Ti", "Ti", "Ti", "Ti", "Ti", "Ti", "N", "N", "N", "N", "N", "N", "N", "N", "N", "N", "N", "N", "N", "N", "N", "N", "Ti", "Ti", "Ti", "Ti", "Ti", "Ti", "Ti", "Ti", "Ti", "Ti", "Ti", "Ti", "Ti", "Ti", "Ti", "Ti", "N", "N", "N", "N", "N", "N", "N", "N", "N", "N", "N", "N", "N", "N", "N", "N"], "positions_angstrom": [[-6.701, -1.059, 5.669], [-14.642, -1.059, 5.669], [-22.583, -1.059, 5.669], [-1.006, -0.247, 5.5], [-8.947, -0.247, 5.5], [-16.888, -0.247, 5.5], [-8.597, 3.099, 5.752], [-13.717, -2.97, 5.752], [-21.658, -2.97, 5.752], [-5.97, 0.931, 6.25], [-13.91, 0.931, 6.25], [-19.031, -5.138, 6.25], [-2.025, 1.644, 6.514], [-9.966, 1.644, 6.514], [-17.907, 1.644, 6.514], [-5.805, 4.149, 6.462], [-10.925, -1.92, 6.462], [-18.866, -1.92, 6.462], [-3.113, 3.674, 6.711], [-11.054, 3.674, 6.711], [-16.174, -2.395, 6.711], [-4.363, 4.751, 6.63], [-9.483, -1.318, 6.63], [-17.424, -1.318, 6.63], [-5.326, 0.547, 7.696], [-13.267, 0.547, 7.696], [-21.208, 0.547, 7.696], [-5.717, -1.07, 7.769], [-13.658, -1.07, 7.769], [-21.599, -1.07, 7.769], [-3.75, 0.838, 7.824], [-11.691, 0.838, 7.824], [-19.632, 0.838, 7.824], [-7.203, 3.062, 7.683], [-12.323, -3.008, 7.683], [-20.264, -3.008, 7.683], [-4.141, 5.596, 8.027], [-9.261, -0.473, 8.027], [-17.202, -0.473, 8.027], [-1.316, 2.332, 8.432], [-9.256, 2.332, 8.432], [-14.377, -3.737, 8.432], [-6.22, 1.272, 8.832], [-14.161, 1.272, 8.832], [-19.282, -4.798, 8.832], [-2.437, 4.365, 9.018], [-7.558, -1.705, 9.018], [-15.498, -1.705, 9.018], [-2.376, 0.764, 9.595], [-10.281, 0.76, 9.594], [-18.183, 0.749, 9.612], [-6.46, 4.08, 9.705], [-11.637, -2.211, 9.729], [-19.485, -2.146, 9.686], [-3.112, 2.745, 10.478], [-11.239, 2.72, 10.432], [-16.451, -3.337, 10.352], [-3.831, 5.542, 10.922], [-8.557, -0.275, 10.702], [-16.467, -0.397, 10.6], [-5.34, 2.578, 11.041], [-13.465, 2.185, 11.014], [-18.642, -3.934, 10.88], [-6.089, -1.78, 10.803], [-14.082, -1.909, 10.865], [-22.017, -1.575, 10.616], [-4.335, 0.353, 10.882], [-12.248, 0.135, 10.853], [-20.093, 0.175, 10.814], [-7.375, 4.77, 10.875], [-12.526, -1.506, 10.884], [-20.44, -1.43, 10.762], [-0.32, 0.352, 12.112], [-8.054, 0.317, 12.144], [-16.189, 0.095, 12.128], [-1.553, 1.038, 13.05], [-9.499, 1.006, 12.718], [-17.606, 0.959, 12.367], [-6.857, 1.38, 12.098], [-14.854, 0.968, 12.28], [-20.715, -4.388, 11.462], [-1.846, 3.329, 12.343], [-10.201, 3.183, 12.336], [-15.524, -3.012, 12.242], [-6.622, 4.379, 12.273], [-11.784, -1.947, 12.277], [-20.057, -1.942, 12.267], [-3.901, 2.716, 13.065], [-12.154, 2.273, 13.021], [-17.636, -4.092, 12.972], [-2.126, 5.518, 13.036], [-7.689, -0.918, 13.167], [-16.234, -1.211, 13.134], [-3.664, 0.467, 13.046], [-11.515, 0.149, 13.004], [-19.582, 0.041, 13.023], [-25.114, 1.362, 15.268], [-22.836, -0.485, 15.153], [-23.199, 3.69, 15.34], [-29.516, 1.049, 15.472], [-27.017, -0.972, 15.535], [-27.586, 3.23, 15.125], [-31.349, -1.181, 15.228], [-31.766, 2.981, 15.406], [-35.662, -1.68, 15.438], [-33.295, -3.476, 15.111], [-33.585, 0.726, 15.395], [-39.924, -1.866, 15.284], [-37.549, -3.843, 15.433], [-38.05, 0.33, 15.386], [-41.845, -4.147, 15.158], [-42.172, -0.051, 15.555], [-22.984, 1.63, 15.164], [-20.569, -0.258, 15.14], [-42.074, -2.087, 15.222], [-27.309, 1.133, 15.287], [-24.949, -0.742, 15.255], [-25.354, 3.465, 15.051], [-29.155, -1.01, 15.203], [-29.676, 3.094, 15.279], [-33.537, -1.384, 15.184], [-31.078, -3.274, 15.126], [-31.557, 0.903, 15.295], [-37.771, -1.763, 15.211], [-35.421, -3.68, 15.246], [-35.853, 0.454, 15.21], [-39.646, -4.036, 15.172], [-40.142, 0.186, 15.354], [-25.371, 3.507, 17.292], [-22.981, 1.599, 17.324], [-20.663, -0.25, 17.318], [-29.606, 3.114, 17.436], [-27.253, 1.244, 17.378], [-24.85, -0.686, 17.374], [-31.597, 0.847, 17.415], [-29.237, -1.04, 17.395], [-35.847, 0.514, 17.344], [-33.47, -1.422, 17.348], [-31.152, -3.278, 17.34], [-40.115, 0.114, 17.443], [-37.806, -1.764, 17.384], [-35.36, -3.678, 17.404], [-42.07, -2.2, 17.375], [-39.739, -4.012, 17.372], [-25.121, 1.415, 17.338], [-22.754, -0.48, 17.296], [-23.219, 3.708, 17.335], [-29.427, 1.038, 17.415], [-27.04, -0.865, 17.444], [-27.488, 3.3, 17.314], [-31.352, -1.218, 17.346], [-31.796, 2.951, 17.383], [-35.633, -1.593, 17.395], [-33.254, -3.491, 17.3], [-33.717, 0.686, 17.385], [-39.93, -1.957, 17.361], [-37.552, -3.852, 17.397], [-37.985, 0.313, 17.374], [-41.85, -4.254, 17.3], [-42.295, -0.069, 17.448], [-25.129, 1.436, 19.488], [-22.759, -0.46, 19.488], [-23.209, 3.712, 19.488], [-29.42, 1.057, 19.488], [-27.049, -0.84, 19.488], [-27.499, 3.333, 19.488], [-31.34, -1.219, 19.488], [-31.79, 2.954, 19.488], [-35.63, -1.599, 19.488], [-33.26, -3.495, 19.488], [-33.71, 0.678, 19.488], [-39.92, -1.978, 19.488], [-37.55, -3.875, 19.488], [-38.0, 0.298, 19.488], [-41.841, -4.254, 19.488], [-42.291, -0.081, 19.488], [-22.984, 1.626, 19.488], [-20.614, -0.271, 19.488], [-42.066, -2.168, 19.488], [-27.274, 1.246, 19.488], [-24.904, -0.65, 19.488], [-25.354, 3.522, 19.488], [-29.194, -1.03, 19.488], [-29.645, 3.143, 19.488], [-33.485, -1.409, 19.488], [-31.115, -3.306, 19.488], [-31.565, 0.867, 19.488], [-37.775, -1.788, 19.488], [-35.405, -3.685, 19.488], [-35.855, 0.488, 19.488], [-39.696, -4.064, 19.488], [-40.146, 0.108, 19.488], [-25.354, 3.522, 21.601], [-22.984, 1.626, 21.601], [-20.614, -0.271, 21.601], [-29.644, 3.143, 21.601], [-27.274, 1.246, 21.601], [-24.904, -0.65, 21.601], [-31.565, 0.867, 21.601], [-29.194, -1.03, 21.601], [-35.855, 0.488, 21.601], [-33.485, -1.409, 21.601], [-31.115, -3.306, 21.601], [-40.146, 0.108, 21.601], [-37.775, -1.788, 21.601], [-35.405, -3.685, 21.601], [-42.066, -2.168, 21.601], [-39.695, -4.064, 21.601], [-25.129, 1.436, 21.601], [-22.759, -0.46, 21.601], [-23.209, 3.712, 21.601], [-29.42, 1.057, 21.601], [-27.049, -0.84, 21.601], [-27.499, 3.333, 21.601], [-31.34, -1.219, 21.601], [-31.79, 2.954, 21.601], [-35.63, -1.599, 21.601], [-33.26, -3.495, 21.601], [-33.71, 0.678, 21.601], [-39.92, -1.978, 21.601], [-37.55, -3.875, 21.601], [-38.0, 0.298, 21.601], [-41.841, -4.254, 21.601], [-42.291, -0.081, 21.601]]}, "structure_relaxed_by_DFT": {"cell_angstrom": [[-2.82, 6.069, 0.0], [-21.002, -6.069, 0.0], [0.0, 0.0, 27.101]], "elements": ["Y", "Y", "Y", "O", "O", "O", "O", "O", "O", "O", "O", "O", "Y", "Y", "Y", "O", "O", "O", "O", "O", "O", "Si", "Si", "Si", "Si", "Si", "Si", "O", "O", "O", "O", "O", "O", "Y", "Y", "Y", "O", "O", "O", "O", "O", "O", "O", "O", "O", "Y", "Y", "Y", "Y", "Y", "Y", "O", "O", "O", "O", "O", "O", "O", "O", "O", "Y", "Y", "Y", "O", "O", "O", "O", "O", "O", "Si", "Si", "Si", "Si", "Si", "Si", "O", "O", "O", "O", "O", "O", "Y", "Y", "Y", "O", "O", "O", "O", "O", "O", "O", "O", "O", "Y", "Y", "Y", "Ti", "Ti", "Ti", "Ti", "Ti", "Ti", "Ti", "Ti", "Ti", "Ti", "Ti", "Ti", "Ti", "Ti", "Ti", "Ti", "N", "N", "N", "N", "N", "N", "N", "N", "N", "N", "N", "N", "N", "N", "N", "N", "Ti", "Ti", "Ti", "Ti", "Ti", "Ti", "Ti", "Ti", "Ti", "Ti", "Ti", "Ti", "Ti", "Ti", "Ti", "Ti", "N", "N", "N", "N", "N", "N", "N", "N", "N", "N", "N", "N", "N", "N", "N", "N", "Ti", "Ti", "Ti", "Ti", "Ti", "Ti", "Ti", "Ti", "Ti", "Ti", "Ti", "Ti", "Ti", "Ti", "Ti", "Ti", "N", "N", "N", "N", "N", "N", "N", "N", "N", "N", "N", "N", "N", "N", "N", "N", "Ti", "Ti", "Ti", "Ti", "Ti", "Ti", "Ti", "Ti", "Ti", "Ti", "Ti", "Ti", "Ti", "Ti", "Ti", "Ti", "N", "N", "N", "N", "N", "N", "N", "N", "N", "N", "N", "N", "N", "N", "N", "N"], "positions_angstrom": [[-6.701, -1.059, 5.669], [-14.642, -1.059, 5.669], [-22.583, -1.059, 5.669], [-1.006, -0.247, 5.5], [-8.947, -0.247, 5.5], [-16.888, -0.247, 5.5], [-8.597, 3.099, 5.752], [-13.717, -2.97, 5.752], [-21.658, -2.97, 5.752], [-5.97, 0.931, 6.25], [-13.91, 0.931, 6.25], [-19.031, -5.138, 6.25], [-2.025, 1.644, 6.514], [-9.966, 1.644, 6.514], [-17.907, 1.644, 6.514], [-5.805, 4.149, 6.462], [-10.925, -1.92, 6.462], [-18.866, -1.92, 6.462], [-3.113, 3.674, 6.711], [-11.054, 3.674, 6.711], [-16.174, -2.395, 6.711], [-4.363, 4.751, 6.63], [-9.483, -1.318, 6.63], [-17.424, -1.318, 6.63], [-5.326, 0.547, 7.696], [-13.267, 0.547, 7.696], [-21.208, 0.547, 7.696], [-5.717, -1.07, 7.769], [-13.658, -1.07, 7.769], [-21.599, -1.07, 7.769], [-3.75, 0.838, 7.824], [-11.691, 0.838, 7.824], [-19.632, 0.838, 7.824], [-7.203, 3.062, 7.683], [-12.323, -3.008, 7.683], [-20.264, -3.008, 7.683], [-4.141, 5.596, 8.027], [-9.261, -0.473, 8.027], [-17.202, -0.473, 8.027], [-1.316, 2.332, 8.432], [-9.256, 2.332, 8.432], [-14.377, -3.737, 8.432], [-6.22, 1.272, 8.832], [-14.161, 1.272, 8.832], [-19.282, -4.798, 8.832], [-2.437, 4.365, 9.018], [-7.558, -1.705, 9.018], [-15.498, -1.705, 9.018], [-2.374, 0.763, 9.615], [-10.286, 0.765, 9.61], [-18.196, 0.756, 9.625], [-6.454, 4.08, 9.671], [-11.636, -2.209, 9.708], [-19.481, -2.136, 9.66], [-3.109, 2.739, 10.443], [-11.236, 2.723, 10.391], [-16.471, -3.329, 10.308], [-3.812, 5.495, 10.87], [-8.521, -0.239, 10.672], [-16.455, -0.377, 10.576], [-5.301, 2.631, 11.059], [-13.448, 2.194, 11.037], [-18.673, -3.931, 10.893], [-6.081, -1.79, 10.766], [-14.08, -1.926, 10.85], [-22.01, -1.596, 10.601], [-4.325, 0.347, 10.831], [-12.247, 0.13, 10.83], [-20.111, 0.178, 10.785], [-7.367, 4.773, 10.842], [-12.524, -1.51, 10.872], [-20.436, -1.427, 10.745], [-0.355, 0.331, 12.076], [-8.01, 0.332, 12.128], [-16.182, 0.109, 12.114], [-1.616, 0.98, 12.985], [-9.446, 1.032, 12.696], [-17.59, 0.988, 12.342], [-6.763, 1.346, 12.117], [-14.827, 0.952, 12.286], [-20.786, -4.382, 11.42], [-1.816, 3.307, 12.352], [-10.191, 3.184, 12.33], [-15.574, -3.007, 12.231], [-6.636, 4.37, 12.245], [-11.775, -1.956, 12.26], [-20.028, -1.956, 12.237], [-3.887, 2.761, 13.032], [-12.13, 2.275, 12.965], [-17.622, -4.078, 12.904], [-2.12, 5.534, 12.977], [-7.69, -0.926, 13.122], [-16.258, -1.202, 13.096], [-3.785, 0.477, 13.067], [-11.486, 0.146, 12.998], [-19.59, 0.042, 13.022], [-25.113, 1.379, 15.204], [-22.845, -0.481, 15.092], [-23.201, 3.686, 15.254], [-29.542, 1.062, 15.403], [-26.969, -0.989, 15.453], [-27.552, 3.222, 15.051], [-31.332, -1.18, 15.177], [-31.752, 3.003, 15.338], [-35.658, -1.701, 15.35], [-33.267, -3.48, 15.065], [-33.557, 0.757, 15.32], [-39.886, -1.883, 15.246], [-37.534, -3.852, 15.362], [-38.063, 0.332, 15.31], [-41.84, -4.138, 15.119], [-42.119, -0.053, 15.478], [-22.97, 1.627, 15.128], [-20.56, -0.252, 15.101], [-42.06, -2.088, 15.189], [-27.287, 1.148, 15.252], [-24.93, -0.738, 15.232], [-25.356, 3.46, 14.956], [-29.13, -0.988, 15.117], [-29.658, 3.088, 15.259], [-33.527, -1.371, 15.147], [-31.075, -3.259, 15.059], [-31.54, 0.913, 15.259], [-37.761, -1.769, 15.142], [-35.398, -3.688, 15.214], [-35.834, 0.464, 15.166], [-39.642, -4.046, 15.119], [-40.114, 0.184, 15.315], [-25.365, 3.51, 17.211], [-22.973, 1.611, 17.261], [-20.647, -0.239, 17.232], [-29.573, 3.134, 17.384], [-27.228, 1.244, 17.304], [-24.831, -0.67, 17.333], [-31.61, 0.86, 17.353], [-29.226, -1.031, 17.331], [-35.816, 0.513, 17.254], [-33.461, -1.414, 17.287], [-31.16, -3.271, 17.276], [-40.111, 0.112, 17.388], [-37.77, -1.77, 17.333], [-35.332, -3.666, 17.342], [-42.075, -2.199, 17.328], [-39.738, -4.012, 17.311], [-25.102, 1.422, 17.278], [-22.742, -0.471, 17.242], [-23.215, 3.717, 17.261], [-29.421, 1.05, 17.355], [-27.03, -0.85, 17.38], [-27.473, 3.311, 17.278], [-31.344, -1.204, 17.294], [-31.789, 2.963, 17.317], [-35.618, -1.584, 17.326], [-33.246, -3.486, 17.261], [-33.711, 0.694, 17.33], [-39.916, -1.954, 17.316], [-37.539, -3.856, 17.326], [-37.974, 0.312, 17.31], [-41.847, -4.247, 17.262], [-42.289, -0.063, 17.385], [-25.122, 1.442, 19.431], [-22.752, -0.455, 19.431], [-23.202, 3.718, 19.431], [-29.413, 1.062, 19.431], [-27.042, -0.834, 19.431], [-27.493, 3.338, 19.431], [-31.333, -1.214, 19.431], [-31.783, 2.959, 19.431], [-35.623, -1.593, 19.431], [-33.253, -3.49, 19.431], [-33.703, 0.683, 19.431], [-39.914, -1.972, 19.431], [-37.544, -3.869, 19.431], [-37.994, 0.304, 19.431], [-41.834, -4.248, 19.431], [-42.284, -0.076, 19.431], [-22.977, 1.632, 19.431], [-20.607, -0.265, 19.431], [-42.059, -2.162, 19.431], [-27.268, 1.252, 19.431], [-24.897, -0.644, 19.431], [-25.347, 3.528, 19.431], [-29.188, -1.024, 19.431], [-29.638, 3.149, 19.431], [-33.478, -1.403, 19.431], [-31.108, -3.3, 19.431], [-31.558, 0.873, 19.431], [-37.769, -1.782, 19.431], [-35.398, -3.679, 19.431], [-35.848, 0.494, 19.431], [-39.689, -4.059, 19.431], [-40.139, 0.114, 19.431], [-25.347, 3.528, 21.544], [-22.977, 1.632, 21.544], [-20.607, -0.265, 21.544], [-29.638, 3.149, 21.544], [-27.268, 1.252, 21.544], [-24.897, -0.644, 21.544], [-31.558, 0.873, 21.544], [-29.188, -1.024, 21.544], [-35.848, 0.494, 21.544], [-33.478, -1.403, 21.544], [-31.108, -3.3, 21.544], [-40.139, 0.114, 21.544], [-37.769, -1.782, 21.544], [-35.398, -3.679, 21.544], [-42.059, -2.162, 21.544], [-39.689, -4.059, 21.544], [-25.122, 1.442, 21.544], [-22.752, -0.455, 21.544], [-23.202, 3.718, 21.544], [-29.413, 1.062, 21.544], [-27.042, -0.834, 21.544], [-27.493, 3.338, 21.544], [-31.333, -1.214, 21.544], [-31.783, 2.959, 21.544], [-35.623, -1.593, 21.544], [-33.253, -3.49, 21.544], [-33.703, 0.683, 21.544], [-39.914, -1.972, 21.544], [-37.544, -3.869, 21.544], [-37.994, 0.304, 21.544], [-41.834, -4.248, 21.544], [-42.284, -0.076, 21.544]]}, "run_times": ["search of a film's placings with PET-MAD (224 atoms): 312 s on 16 vCPUs (AMD EPYC).", "r²SCAN+rVV10 relaxation of a slab, 6 runs (96 to 224 atoms): 53 to 771 s each on 16 vCPUs (AMD EPYC, Intel Xeon).", "r²SCAN+rVV10 levels of a slab (224 atoms): 108 s on 16 vCPUs (Intel Xeon)."]}